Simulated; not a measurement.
{"formula": "Cd2ZnTe2Se", "space_group": "Cmc2_1", "property": "point defect", "of": {"defect": "Li on Cd's site"}, "method": {"name": "HSE06 supercell at one k-point, with the atoms held where r²SCAN+rVV10 left them after a search in PBEsol, and corrected for its size", "program": "VASP 6.6.1, with our DFT code for the band gap and the permittivities, and pydefect 0.10.1 for the correction", "known_error": "Only two deep acceptors' levels were checked, which were 0.06 and 0.13 eV deeper than measured."}, "notes": ["Charges from +1 to −1 were calculated, in a supercell of 48 atoms whose images lie 10.4 Å apart. There, at one mean-value k-point, away from Γ, VASP relaxed eight defect structures with PBEsol, and then, with r²SCAN+rVV10, the best at each charge that the defect held. A relaxation stops, often at its first step in the second functional, once it is predicted to gain under 4 meV more in the first or 8 meV in the second, and that gain is counted. One that runs out of steps may have up to 50 meV left. The size correction (after Kumagai and Oba) uses a static permittivity of 10.0 to 10.5 by axis.", "Only the nearest neighbours are listed, so longer bonds may be left out.", "A shallow level's depth isn't the hybrid's own, since the model takes its mass and permittivity from the study in r²SCAN.", "The remaining notes are on the crystal's structure and ground state.", "The gap in r²SCAN+rVV10 is typically 20 to 30% too narrow, by our tests.", "With spin–orbit coupling a gap in r²SCAN+rVV10 is usually too narrow, so it needn't be nearer the real one than the gap without."], "caution": "Some of these results are doubtful; see the notes after them.", "structure": {"cell": {"a": 13.283, "b": 7.594, "c": 7.158}, "sites": [["Cd", "8b", 0.1564, 0.1779, 0], ["Zn", "4a", 0, 0.3558, 0.4768], ["Te", "8b", 0.1562, 0.1794, 0.6063], ["Se", "4a", 0, 0.3562, 0.1321]], "relaxed_in": "r²SCAN+rVV10", "starting_structure": "a calculated one from the Alexandria database"}, "values": {"host_band_gap_eV": 1.75, "stable_charges": [0, -1], "transition_levels": [{"charges": "0/-1", "above_valence_band_eV": 0.06, "below_conduction_band_eV": 1.69, "kind": "shallow acceptor"}]}, "ground_state": {"method": "r²SCAN+rVV10", "program": "our DFT code", "energy_above_hull_meV_per_atom": 30, "magnetic_order": "none"}, "notes_on_the_results": {"notes": ["VASP then ran HSE06 on two of the defect's structures and on the perfect cell, with the atoms held. Those are the states that were stable in r²SCAN or might become so, and the hybrid hasn't tested any other charge. The valence-band top is the perfect cell's highest level, moved by r²SCAN's step from its k-point to the true top, and the gap of 1.7 eV is HSE06's by our DFT code. These values leave out spin–orbit coupling, which narrows the ground state's gap by 0.20 eV.", "As the Fermi level rises through the gap, the defect's charge goes from 0 to −1. (0/−1) is shallow: no deeper state of its hole was found, and a hydrogen-like model with a calculated band mass of 0.47 free-electron masses binds it by roughly 0.061 eV. No positive state was found to be stable in the gap.", "Counting from the valence-band top, the study from r²SCAN+rVV10's energies, in the same gap, has (0/−1) shallow, about 0.061 eV from the valence-band top by a hydrogen-like model.", "At a charge of −1, it has 1 Se at 2.52 Å and 3 Te at 2.75 Å, where Cd had 1 Se at 2.65 Å and 3 Te at 2.82 Å.", "In HSE06 some of the charge is in a band at a charge of 0, so that state is left out.", "These further numbers aren't settled. A state at a charge of 0 isn't counted, since some of the charge is in a band. If it is counted, then by HSE06's own states, at 0 and −1, (0/−1) lies 0.08 eV above the valence-band top. The energy of so spread a hole depends on the cell. At its one k-point, the perfect crystal's highest filled level lies 0.21 eV below the valence-band top, and the hole gains up to 0.09 eV by exchange with itself."]}, "run_times": {"this_property": ["Our DFT code, r²SCAN single point, 2 runs (12 atoms): 11 s (36 k-points) and 20 s (120 k-points) on 4 vCPUs (AMD EPYC 9R45).", "Our DFT code, r²SCAN single point with band energies, 3 runs (12 atoms): from 31 s (64 k-points, bands at 4 k-points) to 43 s (36 k-points, bands at 51 k-points) on 4 vCPUs (Intel Xeon), summing to 1.9 min.", "Our DFT code, HSE06 single point (12 atoms, 48 k-points): 3.2 min on 16 vCPUs (AMD EPYC).", "Our DFT code, r²SCAN DFPT Γ-point phonons, permittivity and Born charges with their ground state (12 atoms, 72 k-points, 6×6×6 k-mesh for the density and further k-points of its own for the field's response): 3.8 min on 16 vCPUs (Intel Xeon).", "pydefect, finite-size charge corrections, 8 runs: 2 to 3 s each on 4 vCPUs, summing to 17 s.", "Its runs, timed or not, include those on the perfect crystal, and the semilocal search for the defect's structures."]}}